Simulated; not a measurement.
{"formula": "Mn2Al13", "space_group": "P-1", "property": "electric field gradients and quadrupole couplings", "method": {"name": "r²SCAN", "program": "dft", "known_error": "In our tests on 74 crystals, none a known magnet or with a U, 83 quadrupole couplings lay typically 10% from the measured ones, but small ones can be far off, and in four salts with nearly degenerate d orbitals Fe's Mössbauer splittings were mostly 1.6 to 3 times too large."}, "notes": ["The gradients are for atoms at rest. Vzz is the tensor's principal value of largest size. A coupling is the size of eQVzz/h, for the isotope's tabulated quadrupole moment Q (Stone, IAEA, INDC(NDS)-0833, 2021). A site's number counts its element's sites in the structure's order.", "The gradients are those of the magnetic state, whose order, uneven filling of the orbitals or slight distortion can give a site a gradient or an asymmetry that the structure's symmetry forbids. Where it makes a site's atoms differ, the largest is given. An NQR line leaves out the hyperfine field of that order, which would split it.", "The remaining notes are on the crystal's structure and ground state.", "r²SCAN can give a metal moments that are too large, or that the real one lacks, and can choose the wrong order."], "caution": "Some of these results are doubtful; see the notes after them.", "structure": {"cell": {"a": 4.904, "b": 6.895, "c": 7.454, "alpha": 73.02, "beta": 88.75, "gamma": 76.1}, "sites": [["Mn", "2i", 0.1771, 0.3201, 0.9459], ["Al", "1a", 0, 0, 0], ["Al", "2i", 0.0292, 0.7169, 0.3533], ["Al", "2i", 0.1651, 0.3323, 0.2803], ["Al", "2i", 0.2807, 0.9121, 0.5468], ["Al", "2i", 0.3167, 0.6705, 0.9355], ["Al", "2i", 0.4018, 0.4756, 0.6631], ["Al", "2i", 0.4822, 0.9668, 0.1871]], "relaxed_in": "r²SCAN", "starting_structure": "a calculated one from the Alexandria database"}, "values": {"sites": {"Mn": {"Vzz_1e21_V_per_m2": -1.07, "asymmetry": 0.71, "isotope": "55Mn", "quadrupole_coupling_size_MHz": 8.56, "highest_NQR_line_MHz": 2.38}, "Al1": {"Vzz_1e21_V_per_m2": -4.38, "asymmetry": 0.33, "Vzz_axis": "towards a neighbouring Mn", "isotope": "27Al", "quadrupole_coupling_size_MHz": 15.5, "highest_NQR_line_MHz": 4.57}, "Al2": {"Vzz_1e21_V_per_m2": -2.14, "asymmetry": 0.15, "Vzz_axis": "towards a neighbouring Mn", "isotope": "27Al", "quadrupole_coupling_size_MHz": 7.6, "highest_NQR_line_MHz": 2.27}, "Al3": {"Vzz_1e21_V_per_m2": 1.83, "asymmetry": 0.88, "Vzz_axis": "at 89° to its shortest bond (to Mn)", "isotope": "27Al", "quadrupole_coupling_size_MHz": 6.49, "highest_NQR_line_MHz": 1.75}, "Al4": {"Vzz_1e21_V_per_m2": 0.86, "asymmetry": 0.82, "Vzz_axis": "at 79° to its shortest bond (to Al)", "isotope": "27Al", "quadrupole_coupling_size_MHz": 3.05, "highest_NQR_line_MHz": 0.832}, "Al5": {"Vzz_1e21_V_per_m2": 2.88, "asymmetry": 0.36, "Vzz_axis": "at 70° to its shortest bond (to Al)", "isotope": "27Al", "quadrupole_coupling_size_MHz": 10.2, "highest_NQR_line_MHz": 2.99}, "Al6": {"Vzz_1e21_V_per_m2": -2.84, "asymmetry": 0.21, "Vzz_axis": "towards a neighbouring Mn", "isotope": "27Al", "quadrupole_coupling_size_MHz": 10.1, "highest_NQR_line_MHz": 3.0}, "Al7": {"Vzz_1e21_V_per_m2": 1.4, "asymmetry": 0.93, "Vzz_axis": "at 88° to its shortest bond (to Mn)", "isotope": "27Al", "quadrupole_coupling_size_MHz": 4.98, "highest_NQR_line_MHz": 1.33}}}, "ground_state": {"method": "r²SCAN", "program": "dft", "energy_above_hull_meV_per_atom": 62, "magnetic_order": "antiferromagnetic"}, "notes_on_the_results": {"notes": ["By Löwdin's projections, Al1's p orbital along the axis of Vzz holds 0.89 electrons, and the two across it 0.66 each on average; Al5's p orbital along the axis of Vzz holds 0.63 electrons, and the two across it 0.79 each on average; Al6's p orbital along the axis of Vzz holds 0.80 electrons, and the two across it 0.67 each on average. These counts move charge from anions to cations, so they compare only between sites with like neighbours, and to about 0.03 electron. In our tests such counts followed large changes of a gradient, but not always those of about 10%.", "At Mn, a coarser mesh of k-points may change the gradient by up to a quarter, or by 0.04 × 10²¹ V/m² where it is small.", "Where the asymmetry is near 1, Vzz's sign and axis say little."]}, "run_times": {"this_property": ["r²SCAN single point with electric field gradients, 2 runs (30 atoms, spin-polarised): 43 s (120 k-points) and 57 s (240 k-points) on 16 vCPUs (AMD EPYC).", "r²SCAN single point (30 atoms, 210 k-points, spin-polarised): 67 s on 16 vCPUs (AMD EPYC).", "Together these used 45 vCPU-minutes."]}}